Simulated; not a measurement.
{"property": "binding of a point defect to a dislocation", "host": "GaN", "host_structure": "wurtzite", "dislocation": "threading edge (a-type) dislocation", "burgers_vector": "1/3⟨11-20⟩, 3.18 Å long", "line": "[0001]", "glide_plane": "{1-100}", "form": "5/7 ring (rings as seen along the line)", "defect": "Ca in place of Ga", "series": ["Substitutes for Ga, and its vacancy, at the threading edge (a-type) dislocation (5/7 ring) in GaN, by defect", "Ca in place of Ga at the dislocations of GaN, by dislocation"], "definition": "The defect's energy in the perfect crystal less that at its best place found at the core, each over the same cell without it, so that a positive value means attraction. The defect is defined by the atoms added and removed, and may take any shape. The main value has the Fermi level 51% of the way up each method's own gap, which is about as near to the middle as the clean cores stay neutral in HSE06, and on each side the charge that HSE06 makes stable there, among those found. The cores' own bands keep their filling.", "cell": "A periodic cell of 680 atoms, 10.4 Å long along the line, has two straight dislocations of opposite sign. Each lies 17 Å from the nearest other, and the cell was strained to cancel its mean stress, except along the line. One dislocation takes the defect.", "method": "Plane-wave PAW DFT in our DFT code, at 0 K, with no vibrations or spin–orbit coupling. Every run has a cutoff of 330 eV (the middle of its fade, and below the program's default for many elements) and Gaussian smearing of 0.01 eV. r²SCAN relaxed the structures, at its own lattice. The values in HSE06 and a dielectric-dependent r²SCAN hybrid (18.4% exact exchange, which is 1/ε∞ in r²SCAN) are single points on those. Each supercell's energy follows our DFT code's search for lower electronic states, magnetic ones included. The reference is a perfect supercell of 672 atoms with the same length along the line. Forces are under 0.02 eV/Å, at the k-point (¼, ¼, ¼). Charged cells have Kumagai and Oba's correction, with r²SCAN's static permittivity (a mean of 9.9), and the two cells are aligned by the potential at the atoms farthest from the cores. A charge counts only where our own test finds its carriers bound to the defect, and not spread through the cell or along a core. A carrier that only a hybrid's own relaxation would trap is missed.", "search": "At the core the learned potential PET-MAD made 62 relaxations, from unlike sites and from random leaps. At each charge of the main search another learned potential relaxed 41 starts. DFT relaxed 16 structures: the lowest of those and some sites picked for their strain or bonding, and at other charges its own lowest and some with a bond opened. The perfect crystal was searched likewise, with 6 in DFT.", "known_errors": "This kind of calculation missed its small check against measurements. In Si, r²SCAN binds neutral O 44% and neutral B 90% more strongly than measured, and neutral Au 53% more weakly, though measurements average over sites. A weaker check of sites, mostly against images of nitride alloys, passed with 9 of 10: in eight cases in GaN, AlN and diamond (four from one experiment) r²SCAN puts the solute on the observed side of the core, as its size alone would, and in GaN it picks the dislocation that gathers more Al, but not the one that gathers more Mg. Binding energies in other hosts, and the charge levels, are unchecked. In 15 repeats, a cell with 1.8 times the atoms changed r²SCAN's binding by 0.025 eV (3%) on average, and by up to 0.08 eV (20%) for a charged dopant in GaAs. In 5, a longer line changed it by 0.016 eV (1%) on average. In 29 random cases, two searches from different seeds, one twice as wide and neither with exchanges of atoms, gave main values within 0.05 eV in 25. For a vacancy and an interstitial in SiC they differed by 0.6 and 0.7 eV (19 and 66%). In 6 cases the energy at some charge differed by over 0.1 eV, so the other charges and the levels are less sure. On 67 bindings in 14 semiconductors, r²SCAN in VASP differed by 0.024 eV (2%) on average, and at most by 0.18 eV (43%), for Cu in InP. That leaves out five in which VASP ended in another spin state, and those in which it gave no value. In 58 tests of r²SCAN, PBEsol and RPBE on small cells, these settings gave forces within 0.5% of those at 600 eV with the default cores.", "charge": {"at_the_core": 0, "in_the_perfect_crystal": -1}, "binding_energy_eV": {"r²SCAN": 2.09, "HSE06": 2.19, "dielectric-dependent r²SCAN hybrid": 2.28}, "agreement": "All find attraction. They span 0.19 eV, or 9% of their mean size.", "by_charge": {"+3": {"r²SCAN at the core": "changes the other dislocation's bonds, probably by passing carriers to it", "r²SCAN in the perfect crystal": "leaves holes in a band"}, "+1": {"r²SCAN at the core": "4 N + 1 Ga at 2.17–2.67 Å, 0.0 μB, but not stable while the clean core is neutral, so the core itself may hold these carriers", "r²SCAN in the perfect crystal": "4 N at 2.23–2.25 Å, 1.9 μB"}, "0": {"r²SCAN at the core": "4 N at 2.30–2.35 Å, 1.0 μB", "r²SCAN in the perfect crystal": "4 N at 2.23–2.25 Å, 1.0 μB", "binding_eV": {"r²SCAN": 3.15, "HSE06": 3.57}}, "−1": {"r²SCAN at the core": "4 N at 2.32–2.34 Å, 0.0 μB", "r²SCAN in the perfect crystal": "4 N at 2.22–2.25 Å, 0.0 μB", "binding_eV": {"r²SCAN": 2.03, "HSE06": 2.03}}}, "charge_levels": {"about": "Transitions between the charges that count, in eV above the perfect crystal's valence edge, so with no shallow, hydrogen-like ones. HSE06 has only the charges that r²SCAN makes stable in or near its gap, at the core or in the crystal. The core's are given only within the window in which the clean core stays neutral, as judged by the clean array's bands and by opening a bond to trap two carriers, with like trials of one.", "r²SCAN": {"crystal's_gap": 2.37, "in_the_perfect_crystal": {"0/−1": 0.14}, "window": [1.14, 1.99], "at_the_core": {"0/−1": 1.26}, "binding_eV_with_the_Fermi_level_at_the_window's_ends": [2.16, 2.03]}, "HSE06": {"crystal's_gap": 3.21, "in_the_perfect_crystal": {"+1/0": 0.03, "0/−1": 0.25}, "window": [1.6, 2.8], "at_the_core": {"0/−1": 1.79}, "binding_eV_with_the_Fermi_level_at_the_window's_ends": [2.22, 2.03]}}, "by_place": {"about": "r²SCAN's binding at each unlike place that it relaxed, with the charge −1 there and in the perfect crystal.", "columns": ["x from the core's middle (Å)", "y", "the clean site's volume (% over the crystal's)", "nearest atoms", "binding (eV)"], "rows": [[0.1, 3.6, 14.3, "4 N at 2.32–2.34 Å", 2.03], [-1.7, 3.0, 10.7, "4 N at 2.25–2.34 Å", 1.8], [-2.2, 1.2, 4.9, "4 N at 2.19–2.29 Å", 1.02], [-0.7, 0.1, 12.8, "5 N + 1 Ga at 2.24–2.72 Å", 0.52], [-13.5, 0.7, 0.1, "4 N at 2.21–2.25 Å", -0.05, "between the dislocations"], [0.1, -4.8, -6.9, "4 N at 2.14–2.19 Å", -1.26], [-0.6, 0.1, 12.8, "4 N + 1 Ga at 2.21–2.59 Å", -1.35]]}, "structures_in_r²SCAN": {"about": "Of the main states. Atoms are given in Å from the guest, with z along the line, and at the core y normal to {1-100}. The crystal's nearest neighbours are 1.95 Å apart. A Löwdin charge depends on its basis, and suits only a comparison of the two places.", "clean_core": {"period_ang": 5.18, "in_5.18_ang_of_line": {"rings_of_3_4_5_or_7_atoms": {"4": 1, "5": 2, "7": 2}, "atoms_without_their_four_usual_neighbours": {"Ga bonded to 1 Ga and 3 N": 2, "N bonded to 3 Ga and 1 N": 2}}, "shortest_and_longest_bonds_ang": {"Ga–N": [1.87, 2.1], "Ga–Ga": [2.23, 2.23], "N–N": [1.57, 1.57]}, "least_and_greatest_bond_angle_deg": [81, 135]}, "at_the_core": {"ang_from_the_core's_middle": 3.6, "side": "away from the extra half-plane (stretched)", "clean_site's_Voronoi_volume_percent_over_the_crystal's": 14.3, "clean_site's_neighbours": {"N": 4}, "electron's_potential_energy_at_the_clean_site_over_the_far_atoms'_eV": -0.39, "nearest_atoms": "4 N at 2.30–2.35 Å", "ang_off_its_site": 0.24, "host_atoms_that_moved_over_0.3_bonds": 0, "Lowdin_charge_e": 1.8, "moment_added_to_the_cell_muB": 1.0, "atoms": ["Ca 0.00 0.00 0.00", "N 0.00 2.25 -0.49", "N 2.16 -0.67 -0.51", "N -2.16 -0.70 -0.51", "N 0.00 0.08 2.35", "N 0.00 0.10 -2.95", "Ga 0.00 2.06 -2.41", "Ga 2.01 -0.61 -2.42", "Ga -2.00 -0.64 -2.42", "Ga 2.29 -2.42 0.17", "Ga -2.29 -2.45 0.17", "Ga -1.85 -0.59 2.80", "Ga 1.85 -0.58 2.80", "Ga 0.00 1.99 2.79", "Ga -1.67 2.98 0.17", "Ga 1.68 2.99 0.17"]}, "in_the_perfect_crystal": {"nearest_atoms": "4 N at 2.22–2.25 Å", "ang_off_its_site": 0.08, "host_atoms_that_moved_over_0.3_bonds": 0, "Lowdin_charge_e": 1.83, "moment_added_to_the_cell_muB": 0.0, "charge_correction_eV": 0.04, "atoms": ["Ca 0.00 0.00 0.00", "N 0.00 2.13 -0.66", "N -1.84 -1.06 -0.66", "N 1.84 -1.06 -0.65", "N 0.00 0.00 2.25", "N 0.00 0.00 -3.10", "Ga 0.00 1.89 -2.54", "Ga -1.64 -0.95 -2.54", "Ga 1.64 -0.95 -2.54", "Ga -1.60 2.81 0.07", "Ga -3.23 -0.02 0.07", "Ga 1.60 2.81 0.07", "Ga -1.64 -2.79 0.07", "Ga 1.64 -2.79 0.07", "Ga 3.24 -0.02 0.07", "Ga -1.59 -0.92 2.70", "Ga 0.00 1.84 2.70", "Ga 1.59 -0.92 2.70"]}}, "run_times": ["r²SCAN relaxation of the host alone in the dipole's cell, with a search for lower electronic states, in our DFT code (680 atoms): 716 s on 32 vCPUs (AMD EPYC).", "a search of a defect's sites and shapes, with the learned potential PET-MAD, 2 runs (672 to 680 atoms): 234 to 262 s each on 16 vCPUs (AMD EPYC).", "r²SCAN relaxation of the defect in the dipole's cell, with a search for lower electronic states, in our DFT code, 16 runs (680 atoms): 39 to 436 s each on one H100.", "relaxations with a learned potential, and not DFT, 8 runs (672 to 680 atoms): 6 to 21 s each on one shared H100.", "r²SCAN relaxation of the host after the guest has left, in the dipole's cell, with a search for lower electronic states, in our DFT code (680 atoms): 46 s on one H100.", "HSE06 single point of the defect in the dipole's cell, with a search for lower electronic states, in our DFT code, 3 runs (680 atoms): 87 to 105 s each on one H100.", "HSE06 single point of the host alone in the dipole's cell, with a search for lower electronic states, in our DFT code (680 atoms): 82 s on one H200.", "r²SCAN relaxation of carriers that the clean core traps, in the dipole's cell, with a search for lower electronic states, in our DFT code, 8 runs (680 atoms): 849 to 7,930 s each on 32 vCPUs (AMD EPYC, Intel Xeon).", "HSE06 single point of carriers that the clean core traps, in the dipole's cell, with a search for lower electronic states, in our DFT code (680 atoms): 81 s on one H200.", "HSE06 single point of carriers that the clean core traps, in the dipole's cell, with a search for lower electronic states, in our DFT code, which lacked memory, which ended unfinished, 2 runs: 1,115 to 1,373 s each on 60 vCPUs (Intel Xeon).", "HSE06 single point of carriers that the clean core traps, in the dipole's cell, with a search for lower electronic states, in our DFT code (680 atoms): 106 s on one H100.", "HSE06 single point of carriers that the clean core traps, in the dipole's cell, with a search for lower electronic states, in our DFT code (680 atoms): 3,462 s on 32 vCPUs (Intel Xeon).", "dielectric-dependent r²SCAN hybrid single point of the defect in the dipole's cell, with a search for lower electronic states, in our DFT code (680 atoms): 135 s on one H100.", "dielectric-dependent r²SCAN hybrid single point of the host alone in the dipole's cell, with a search for lower electronic states, in our DFT code (680 atoms): 101 s on one H200.", "r²SCAN relaxation of the host alone in the perfect supercell, with a search for lower electronic states, in our DFT code (672 atoms): 531 s on 32 vCPUs (AMD EPYC).", "r²SCAN relaxation of the defect in the perfect supercell, with a search for lower electronic states, in our DFT code, 6 runs (672 atoms): 38 to 299 s each on one H100.", "HSE06 single point of the defect in the perfect supercell, with a search for lower electronic states, in our DFT code, 3 runs (672 atoms): 82 to 300 s each on one H100.", "HSE06 single point of the host alone in the perfect supercell, with a search for lower electronic states, in our DFT code (672 atoms): 81 s on one H100.", "HSE06 single point of the defect in the perfect supercell, with a search for lower electronic states, in our DFT code, which lacked memory, which ended unfinished: 1,179 s on 60 vCPUs (AMD EPYC).", "dielectric-dependent r²SCAN hybrid single point of the defect in the perfect supercell, with a search for lower electronic states, in our DFT code (672 atoms): 107 s on one H100.", "dielectric-dependent r²SCAN hybrid single point of the host alone in the perfect supercell, with a search for lower electronic states, in our DFT code (672 atoms): 99 s on one H200."]}